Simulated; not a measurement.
{"series": "on α-cristobalite SiO₂(101) with 4.9 single silanols per nm²: first AlMe₂Cl monomer binds at O–H and loses Me as CH₄; and in this step a molecule puts one oxygen into the grafted atom's bond to Me", "what_changes": "the molecule", "about": "These values are gathered from the members' own records, and the series may have further members that aren't given here. A pair of members is compared in the methods that have both. The methods disagree on it if two put it in opposite orders, each by more than any stated margin, and it's otherwise too close to tell if one is within that margin. Signs are counted likewise. A percentage is null where the mean size is within the margin. Agreement between methods doesn't show that they're right.", "quantities": [{"quantity": "the barrier from the lowest earlier minimum on the surface to the saddle, in eV", "methods_and_checks": ["Plane-wave PAW DFT on slabs in VASP 6.6.1, with no zero-point terms. A learned potential proposed the structures, r²SCAN+rVV10 converged them, and any other method is a single point on those. This sort of step hasn't been checked against measurements. Where 17 of our saddles' energies from the gas were set against experiments, mostly for small molecules on silicon and metals, r²SCAN+rVV10 was off by 0.38 eV on average (70% of their mean size), and too low in 16. On the same structures the error was 0.30 eV (55%) in rev-vdW-DF2, 0.28 eV (51%) in RPBE. These checks, and any counts of repeated searches, are from calculations in our DFT code, another code. On our DFT code's structures for 81 cases, VASP's barriers and energies differed from that code's by a mean 0.016 eV in r²SCAN+rVV10 (1.4% of their mean size), by 0.009 eV or less in HSE06-D3(BJ) and RPBE (under 1%), and by 0.031 eV in rev-vdW-DF2 (3%). In the 38 quickest of 64 cases that were repeated whole, r²SCAN+rVV10's values differed by a median 0.013 eV (1%). But three of those searches ended with another path or site, and had values up to fourfold, or 1.5 eV, apart. RPBE has no dispersion term, so can put a state that dispersion binds, as it does a large adsorbed molecule, far too high. The methods' agreement is therefore also counted without it."], "members": [{"member": "H₂O₂", "note": "Its own record lists a doubt.", "r²SCAN+rVV10": 1.15, "HSE06-D3(BJ)": 1.66, "rev-vdW-DF2": 1.07, "RPBE": 1.2}, {"member": "N₂O", "r²SCAN+rVV10": 1.73, "HSE06-D3(BJ)": 2.03, "rev-vdW-DF2": 1.62, "RPBE": 1.9}], "agreement": {"margin": 0.03, "all methods but RPBE": {"on_each_member's_sign": {"agree": 2, "disagree": 0}, "on_each_pair's_order": {"agree": 1, "disagree": 0}}, "all methods": {"on_each_member's_sign": {"agree": 2, "disagree": 0}, "on_each_pair's_order": {"agree": 1, "disagree": 0}}, "HSE06-D3(BJ) against r²SCAN+rVV10": {"on_each_member's_sign": {"agree": 2, "disagree": 0}, "on_each_pair's_order": {"agree": 1, "disagree": 0}, "mean_difference": 0.405, "mean_absolute_difference_as_percent_of_the_mean_size": 28.1, "mean_absolute_difference_in_changes_between_members_as_percent_of_their_mean_size": 36.2}, "rev-vdW-DF2 against r²SCAN+rVV10": {"on_each_member's_sign": {"agree": 2, "disagree": 0}, "on_each_pair's_order": {"agree": 1, "disagree": 0}, "mean_difference": -0.095, "mean_absolute_difference_as_percent_of_the_mean_size": 6.6, "mean_absolute_difference_in_changes_between_members_as_percent_of_their_mean_size": 5.2}, "RPBE against r²SCAN+rVV10": {"on_each_member's_sign": {"agree": 2, "disagree": 0}, "on_each_pair's_order": {"agree": 1, "disagree": 0}, "mean_difference": 0.11, "mean_absolute_difference_as_percent_of_the_mean_size": 7.6, "mean_absolute_difference_in_changes_between_members_as_percent_of_their_mean_size": 20.7}}}, {"quantity": "the largest rise on the whole way from the reactants to the products, any desorption included, in eV", "methods_and_checks": ["Plane-wave PAW DFT on slabs in VASP 6.6.1, with no zero-point terms. A learned potential proposed the structures, r²SCAN+rVV10 converged them, and any other method is a single point on those. This sort of step hasn't been checked against measurements. Where 17 of our saddles' energies from the gas were set against experiments, mostly for small molecules on silicon and metals, r²SCAN+rVV10 was off by 0.38 eV on average (70% of their mean size), and too low in 16. On the same structures the error was 0.30 eV (55%) in rev-vdW-DF2, 0.28 eV (51%) in RPBE. These checks, and any counts of repeated searches, are from calculations in our DFT code, another code. On our DFT code's structures for 81 cases, VASP's barriers and energies differed from that code's by a mean 0.016 eV in r²SCAN+rVV10 (1.4% of their mean size), by 0.009 eV or less in HSE06-D3(BJ) and RPBE (under 1%), and by 0.031 eV in rev-vdW-DF2 (3%). In the 38 quickest of 64 cases that were repeated whole, r²SCAN+rVV10's values differed by a median 0.013 eV (1%). But three of those searches ended with another path or site, and had values up to fourfold, or 1.5 eV, apart. RPBE has no dispersion term, so can put a state that dispersion binds, as it does a large adsorbed molecule, far too high. The methods' agreement is therefore also counted without it."], "members": [{"member": "H₂O₂", "note": "Its own record lists a doubt.", "r²SCAN+rVV10": 1.15, "HSE06-D3(BJ)": 1.66, "rev-vdW-DF2": 1.07, "RPBE": 1.2}, {"member": "N₂O", "r²SCAN+rVV10": 1.73, "HSE06-D3(BJ)": 2.03, "rev-vdW-DF2": 1.62, "RPBE": 1.95}], "agreement": {"margin": 0.03, "all methods but RPBE": {"on_each_member's_sign": {"agree": 2, "disagree": 0}, "on_each_pair's_order": {"agree": 1, "disagree": 0}}, "all methods": {"on_each_member's_sign": {"agree": 2, "disagree": 0}, "on_each_pair's_order": {"agree": 1, "disagree": 0}}, "HSE06-D3(BJ) against r²SCAN+rVV10": {"on_each_member's_sign": {"agree": 2, "disagree": 0}, "on_each_pair's_order": {"agree": 1, "disagree": 0}, "mean_difference": 0.405, "mean_absolute_difference_as_percent_of_the_mean_size": 28.1, "mean_absolute_difference_in_changes_between_members_as_percent_of_their_mean_size": 36.2}, "rev-vdW-DF2 against r²SCAN+rVV10": {"on_each_member's_sign": {"agree": 2, "disagree": 0}, "on_each_pair's_order": {"agree": 1, "disagree": 0}, "mean_difference": -0.095, "mean_absolute_difference_as_percent_of_the_mean_size": 6.6, "mean_absolute_difference_in_changes_between_members_as_percent_of_their_mean_size": 5.2}, "RPBE against r²SCAN+rVV10": {"on_each_member's_sign": {"agree": 2, "disagree": 0}, "on_each_pair's_order": {"agree": 1, "disagree": 0}, "mean_difference": 0.135, "mean_absolute_difference_as_percent_of_the_mean_size": 9.4, "mean_absolute_difference_in_changes_between_members_as_percent_of_their_mean_size": 29.3}}}, {"quantity": "the saddle's energy from the gas, in eV", "methods_and_checks": ["Plane-wave PAW DFT on slabs in VASP 6.6.1, with no zero-point terms. A learned potential proposed the structures, r²SCAN+rVV10 converged them, and any other method is a single point on those. This sort of step hasn't been checked against measurements. Where 17 of our saddles' energies from the gas were set against experiments, mostly for small molecules on silicon and metals, r²SCAN+rVV10 was off by 0.38 eV on average (70% of their mean size), and too low in 16. On the same structures the error was 0.30 eV (55%) in rev-vdW-DF2, 0.28 eV (51%) in RPBE. These checks, and any counts of repeated searches, are from calculations in our DFT code, another code. On our DFT code's structures for 81 cases, VASP's barriers and energies differed from that code's by a mean 0.016 eV in r²SCAN+rVV10 (1.4% of their mean size), by 0.009 eV or less in HSE06-D3(BJ) and RPBE (under 1%), and by 0.031 eV in rev-vdW-DF2 (3%). In the 38 quickest of 64 cases that were repeated whole, r²SCAN+rVV10's values differed by a median 0.013 eV (1%). But three of those searches ended with another path or site, and had values up to fourfold, or 1.5 eV, apart. RPBE has no dispersion term, so can put a state that dispersion binds, as it does a large adsorbed molecule, far too high. The methods' agreement is therefore also counted without it."], "members": [{"member": "H₂O₂", "note": "Its own record lists a doubt.", "r²SCAN+rVV10": 0.23, "HSE06-D3(BJ)": 0.81, "rev-vdW-DF2": 0.21, "RPBE": 0.79}, {"member": "N₂O", "r²SCAN+rVV10": 1.42, "HSE06-D3(BJ)": 1.75, "rev-vdW-DF2": 1.39, "RPBE": 1.95}], "agreement": {"margin": 0.03, "all methods but RPBE": {"on_each_member's_sign": {"agree": 2, "disagree": 0}, "on_each_pair's_order": {"agree": 1, "disagree": 0}}, "all methods": {"on_each_member's_sign": {"agree": 2, "disagree": 0}, "on_each_pair's_order": {"agree": 1, "disagree": 0}}, "HSE06-D3(BJ) against r²SCAN+rVV10": {"on_each_member's_sign": {"agree": 2, "disagree": 0}, "on_each_pair's_order": {"agree": 1, "disagree": 0}, "mean_difference": 0.455, "mean_absolute_difference_as_percent_of_the_mean_size": 55.2, "mean_absolute_difference_in_changes_between_members_as_percent_of_their_mean_size": 21.0}, "rev-vdW-DF2 against r²SCAN+rVV10": {"on_each_member's_sign": {"agree": 2, "disagree": 0}, "on_each_pair's_order": {"agree": 1, "disagree": 0}, "mean_difference": -0.025, "mean_absolute_difference_as_percent_of_the_mean_size": 3.0, "mean_absolute_difference_in_changes_between_members_as_percent_of_their_mean_size": 0.8}, "RPBE against r²SCAN+rVV10": {"on_each_member's_sign": {"agree": 2, "disagree": 0}, "on_each_pair's_order": {"agree": 1, "disagree": 0}, "mean_difference": 0.545, "mean_absolute_difference_as_percent_of_the_mean_size": 66.1, "mean_absolute_difference_in_changes_between_members_as_percent_of_their_mean_size": 2.5}}}, {"quantity": "the adsorption energy, in eV", "methods_and_checks": ["Plane-wave PAW DFT on slabs in VASP 6.6.1, with no zero-point terms. A learned potential proposed the structures, r²SCAN+rVV10 converged them, and any other method is a single point on those. This sort of step hasn't been checked against measurements. Where 17 of our saddles' energies from the gas were set against experiments, mostly for small molecules on silicon and metals, r²SCAN+rVV10 was off by 0.38 eV on average (70% of their mean size), and too low in 16. On the same structures the error was 0.30 eV (55%) in rev-vdW-DF2, 0.28 eV (51%) in RPBE. These checks, and any counts of repeated searches, are from calculations in our DFT code, another code. On our DFT code's structures for 81 cases, VASP's barriers and energies differed from that code's by a mean 0.016 eV in r²SCAN+rVV10 (1.4% of their mean size), by 0.009 eV or less in HSE06-D3(BJ) and RPBE (under 1%), and by 0.031 eV in rev-vdW-DF2 (3%). In the 38 quickest of 64 cases that were repeated whole, r²SCAN+rVV10's values differed by a median 0.013 eV (1%). But three of those searches ended with another path or site, and had values up to fourfold, or 1.5 eV, apart. RPBE has no dispersion term, so can put a state that dispersion binds, as it does a large adsorbed molecule, far too high. The methods' agreement is therefore also counted without it."], "members": [{"member": "H₂O₂", "note": "Its own record lists a doubt.", "r²SCAN+rVV10": -0.93, "HSE06-D3(BJ)": -0.86, "rev-vdW-DF2": -0.86, "RPBE": -0.41}, {"member": "N₂O", "r²SCAN+rVV10": -0.31, "HSE06-D3(BJ)": -0.28, "rev-vdW-DF2": -0.23, "RPBE": 0.04}], "agreement": {"margin": 0.03, "all methods but RPBE": {"on_each_member's_sign": {"agree": 2, "disagree": 0}, "on_each_pair's_order": {"agree": 1, "disagree": 0}}, "all methods": {"on_each_member's_sign": {"agree": 1, "disagree": 1}, "on_each_pair's_order": {"agree": 1, "disagree": 0}}, "HSE06-D3(BJ) against r²SCAN+rVV10": {"on_each_member's_sign": {"agree": 2, "disagree": 0}, "on_each_pair's_order": {"agree": 1, "disagree": 0}, "mean_difference": 0.05, "mean_absolute_difference_as_percent_of_the_mean_size": 8.1, "mean_absolute_difference_in_changes_between_members_as_percent_of_their_mean_size": 6.5}, "rev-vdW-DF2 against r²SCAN+rVV10": {"on_each_member's_sign": {"agree": 2, "disagree": 0}, "on_each_pair's_order": {"agree": 1, "disagree": 0}, "mean_difference": 0.075, "mean_absolute_difference_as_percent_of_the_mean_size": 12.1, "mean_absolute_difference_in_changes_between_members_as_percent_of_their_mean_size": 1.6}, "RPBE against r²SCAN+rVV10": {"on_each_member's_sign": {"agree": 1, "disagree": 1}, "on_each_pair's_order": {"agree": 1, "disagree": 0}, "mean_difference": 0.435, "mean_absolute_difference_as_percent_of_the_mean_size": 70.2, "mean_absolute_difference_in_changes_between_members_as_percent_of_their_mean_size": 27.4}}}, {"quantity": "the reaction energy, in eV", "methods_and_checks": ["Plane-wave PAW DFT on slabs in VASP 6.6.1, with no zero-point terms. A learned potential proposed the structures, r²SCAN+rVV10 converged them, and any other method is a single point on those. This sort of step hasn't been checked against measurements. Where 17 of our saddles' energies from the gas were set against experiments, mostly for small molecules on silicon and metals, r²SCAN+rVV10 was off by 0.38 eV on average (70% of their mean size), and too low in 16. On the same structures the error was 0.30 eV (55%) in rev-vdW-DF2, 0.28 eV (51%) in RPBE. These checks, and any counts of repeated searches, are from calculations in our DFT code, another code. On our DFT code's structures for 81 cases, VASP's barriers and energies differed from that code's by a mean 0.016 eV in r²SCAN+rVV10 (1.4% of their mean size), by 0.009 eV or less in HSE06-D3(BJ) and RPBE (under 1%), and by 0.031 eV in rev-vdW-DF2 (3%). In the 38 quickest of 64 cases that were repeated whole, r²SCAN+rVV10's values differed by a median 0.013 eV (1%). But three of those searches ended with another path or site, and had values up to fourfold, or 1.5 eV, apart. RPBE has no dispersion term, so can put a state that dispersion binds, as it does a large adsorbed molecule, far too high. The methods' agreement is therefore also counted without it."], "members": [{"member": "H₂O₂", "note": "Its own record lists a doubt.", "r²SCAN+rVV10": -4.0, "HSE06-D3(BJ)": -3.95, "rev-vdW-DF2": -3.8, "RPBE": -3.64}, {"member": "N₂O", "r²SCAN+rVV10": -3.36, "HSE06-D3(BJ)": -3.43, "rev-vdW-DF2": -3.16, "RPBE": -2.99}], "agreement": {"margin": 0.03, "all methods but RPBE": {"on_each_member's_sign": {"agree": 2, "disagree": 0}, "on_each_pair's_order": {"agree": 1, "disagree": 0}}, "all methods": {"on_each_member's_sign": {"agree": 2, "disagree": 0}, "on_each_pair's_order": {"agree": 1, "disagree": 0}}, "HSE06-D3(BJ) against r²SCAN+rVV10": {"on_each_member's_sign": {"agree": 2, "disagree": 0}, "on_each_pair's_order": {"agree": 1, "disagree": 0}, "mean_difference": -0.01, "mean_absolute_difference_as_percent_of_the_mean_size": 1.6, "mean_absolute_difference_in_changes_between_members_as_percent_of_their_mean_size": 18.8}, "rev-vdW-DF2 against r²SCAN+rVV10": {"on_each_member's_sign": {"agree": 2, "disagree": 0}, "on_each_pair's_order": {"agree": 1, "disagree": 0}, "mean_difference": 0.2, "mean_absolute_difference_as_percent_of_the_mean_size": 5.4, "mean_absolute_difference_in_changes_between_members_as_percent_of_their_mean_size": 0.0}, "RPBE against r²SCAN+rVV10": {"on_each_member's_sign": {"agree": 2, "disagree": 0}, "on_each_pair's_order": {"agree": 1, "disagree": 0}, "mean_difference": 0.365, "mean_absolute_difference_as_percent_of_the_mean_size": 9.9, "mean_absolute_difference_in_changes_between_members_as_percent_of_their_mean_size": 1.6}}}]}